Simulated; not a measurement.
{"film": "amorphous InGaZnO₄ of low density (5.24 g/cm³)", "defect": "an oxygen vacancy", "method": "Plane-wave PAW DFT in VASP 6.6.1, with the potentials In_d, Ga_d_GW, Zn, O and H, at 450 eV, in a periodic amorphous cell of about 72 metal atoms, made self-consistent at the one k-point (¼, ¼, ¼). Each run begins with a rough one in PBEsol, which in a charged cell gives a BRMIX warning, as it starts from neutral atoms. Every run is a single point at a structure that r²SCAN relaxed in our DFT code, in a cell that a learned potential had quenched. A defect's structure is a minimum from a search about one site. It needn't be the lowest there, nor its charge the stable one. The cell has one defect for about 100 O, and a uniform background cancels any charge. Its O are matched to the perfect film's by the least movement, which also names any vacant site, and a distance from the defect is from the nearest of that site and its H. r²SCAN and LAK are meta-GGAs, and HSE06 is a screened hybrid. A shift is a core electron's binding energy, as XPS sees it, less its element's mean in the perfect cell. An initial-state shift has no hole, and is that of the depth of r²SCAN's 1s level, for the metals too. A shift with the hole comes from the cost in total energy of taking an electron from one atom's O 1s, In 3d, Ga 2p or Zn 2p shell and out of the cell, while the valence electrons relax, without spin, and the atoms and the other core electrons are held. That cost less the 1s level's depth is set against its mean over eight O, or two atoms of that metal, drawn at random from the perfect cell, and the difference is added to the initial-state shift. A defect's cell is aligned with the perfect one on the levels of the half of the atoms that lie furthest from the defect. The atoms described are any hydroxyl's O, the nearest metal to any H on metal and, where electrons are trapped, the nearby metal or pair of metals whose spheres gain most s electrons in r²SCAN. Beside an H, those must also match the metals that hold the electrons in our DFT code. If that leaves no O or no metal, the most changed one is added, which is that within 4 Å whose 1s level the defect moves most, up or down. In, Ga and Zn count as bonded to O within 2.65, 2.35 and 2.5 Å, and to H within 2.45, 2.2 and 2.25, and H to O within 1.3.", "film's_making": "The film is modelled by 8 cubic, periodic and stoichiometric cells of 168 atoms, with no surface and no hydrogen of their own. A learned potential cooled each from a melt, at 10 K/ps from 1,900 to 700 K, in a swollen box that it then released, which left it less dense, with wider voids. r²SCAN relaxed the cells to zero pressure, though a cube keeps a shear stress of about 1 GPa, and aged them: it put a vacancy (neutral, and +2) or a proton at each O, or a hydride beside each metal atom, relaxed, undid that and relaxed again, and kept any form that was over 0.04 eV lower with no O–O or metal–metal bond. A wider search can still find lower ones. A sputtered or ALD film isn't made so, and its structure may differ.", "known_errors": "An initial-state shift can have the wrong sign beside a defect: in our first 450 or so defects, r²SCAN's hole added 0.4 to 1.0 eV at a hydroxyl, and took 0.3 to 1.0 eV from a metal with trapped electrons, 0.2 ± 0.1 from a hydride's metal and 0.1 ± 0.2 from an O beside a vacancy. Beside a charged defect that was alone, with no free carriers, the shifts would be roughly 0.2 eV higher for each positive charge and lower for each negative one, which can be 100% of them, and that isn't added. The few drawn atoms leave the zero of the shifts with a hole unsure by about 0.04 eV, or 8% of a shift of 0.5 eV. In five defects' cells, a cutoff of 600 eV or four k-points moved r²SCAN's shifts by at most 0.01 eV, or 2% of their mean size. Between gases, such shifts were within about 5% of those of PySCF with all electrons, though each metal had only two or three gases. No larger cell was tried, and no second code has repeated a film.", "lab_check": "Against hydroxyls' measured O 1s shifts in eight crystalline hydroxides and oxyhydroxides, r²SCAN's were 14% (0.16 eV) off on average, mostly too small, which passes our bar of 25%. LAK's and HSE06's were 12% off. In amorphous InGaZnO₄, ZnGa₂O₄ and ZnAl₂O₄, seven separations of O 1s from a metal's line, less the same in that metal's own oxide, were 92% (0.23 eV) off in r²SCAN, which misses that bar, though the sources themselves scatter by 0.1 to 0.3 eV. The shifts of metal–metal bonds in GaSe and InSe had the right sign and were 33% too small, but are too few for a test. No shift at a vacancy or a hydride was checked.", "series": "XPS shifts: oxygen vacancies in amorphous InGaZnO₄ of low density (5.24 g/cm³)", "cell": {"name": "cell 5, site 109", "atoms_with_no_defect": "In24 Ga24 Zn24 O96", "side_Å": 13.19, "film's_density_g/cm³": 5.24}, "charge": "+2", "metals_about_the_vacant_site_in_the_perfect_film": "Ga2Zn", "atoms_within_4_Å_of_the_defect_or_described_below,_by_their_numbers_in_this_cell,_xyz_in_Å": "the vacant site: 0.00 0.00 0.00; O 147: -1.52 0.84 0.75; Ga 27: -0.96 1.89 -0.75; Zn 67: -0.92 -2.07 -0.27; O 87: 0.86 -2.17 0.56; Ga 33: 2.27 -1.22 -0.19; O 116: 0.29 1.72 -2.16; O 140: 1.82 -0.96 -1.93; Zn 62: -0.62 2.16 2.02; O 101: 2.93 -0.06 1.17; O 132: -0.32 3.16 0.38; Ga 26: -3.17 -0.04 0.73; O 113: -2.75 -1.75 0.18; O 146: -1.18 -2.37 -2.16; Zn 52: 1.80 0.68 -2.87; O 80: 1.11 2.12 2.86; O 93: -2.53 2.38 -1.50; Ga 43: 2.61 1.05 2.68", "about_this_form": ["This form is a minimum in r²SCAN, but not in HSE06. Relaxing it in HSE06 in our DFT code led to another structure, with a move of 0.7 Å and a formation energy about 0.1 eV lower. All values here, HSE06's included, are at r²SCAN's structure.", "The perfect film here is a lower form of the cell, to which the search for this defect led, though the drawn atoms are the first form's.", "The film doesn't go back once this defect is undone, so its changes include a lasting rearrangement."], "atoms": [{"line": "O 1s of atom 146", "is": "the most changed O within 4 Å", "neighbours_(and_how_many_O_each_metal_has)": "Zn at 1.93 Å (3 O), In at 2.11 Å (5 O), In at 2.14 Å (5 O)", "from_the_defect_Å": 3.42, "in_the_perfect_film": "Zn at 1.98 Å (4 O), In at 2.15 Å (4 O), In at 2.20 Å (5 O), In at 2.42 Å (6 O)", "moved_from_there_Å": 0.45, "initial-state_shift_in_r²SCAN_eV": -0.79, "of_which_the_change_from_the_perfect_film_eV": -0.96, "shift_with_the_hole_eV": {"r²SCAN": -1.04, "LAK": -1.02, "HSE06": -1.04}}, {"line": "Zn 2p of atom 52", "is": "the most changed metal within 4 Å", "neighbours": "O at 1.89, 1.95, 1.97 and 2.03 Å; nearest metal Ga at 2.88 Å", "from_the_defect_Å": 3.46, "in_the_perfect_film": "O at 1.89, 1.92, 1.92 and 2.11 Å; nearest metal Ga at 2.78 Å", "moved_from_there_Å": 0.42, "initial-state_shift_in_r²SCAN_eV": -0.35, "of_which_the_change_from_the_perfect_film_eV": -0.3, "shift_with_the_hole_eV": {"r²SCAN": -0.34, "LAK": -0.39, "HSE06": -0.33}}], "other_atoms_within_4_Å": {"columns": "the atom (and its neighbours), its distance from the defect in Å, its initial-state shift in r²SCAN, and the change in that from the perfect film, in eV", "rows": ["O 147 (Ga2Zn, was InGaZn) 1.89 0.07 0.57", "Ga 27 (4 O) 2.25 -0.20 -0.09", "Zn 67 (3 O, was 4 O) 2.28 0.10 -0.03", "O 87 (GaZn2, was InGaZn2) 2.40 0.21 -0.30", "Ga 33 (4 O) 2.59 0.70 0.21", "O 116 (Ga2Zn) 2.78 0.16 -0.04", "O 140 (Ga2Zn) 2.82 0.08 -0.27", "Zn 62 (4 O) 3.02 -0.23 -0.02", "O 101 (InGa2) 3.16 0.41 -0.31", "O 132 (GaZn2, was GaZn3) 3.20 -0.50 -0.84", "Ga 26 (4 O) 3.26 -0.34 -0.08", "O 113 (InGaZn) 3.27 -0.66 -0.61", "O 80 (InGaZn) 3.73 -0.03 -0.06", "O 93 (GaZn2) 3.78 -0.57 -0.16", "Ga 43 (4 O) 3.88 0.32 -0.12"]}, "initial-state_shifts_in_r²SCAN_of_the_cell's_95_O": {"mean_change_from_the_perfect_film_of_the_10_within_4_Å_eV": -0.3, "greatest_eV": {"here": 0.8, "at_the_same_sites_in_the_perfect_film": 0.74}, "number_over_+0.8_eV": {"here": 0, "at_the_same_sites_in_the_perfect_film": 0}}, "rough_addition_to_the_shifts_beside_the_defect_if_it_were_alone,_with_no_background_or_free_carriers,_as_a_point_charge_in_the_film's_calculated_static_permittivity_eV": 0.51, "mean_seconds_for_one_hole_on_16_vCPUs,_with_the_last_two_starting_from_r²SCAN's_orbitals": {"the start in PBEsol": 305, "r²SCAN": 540, "LAK": 577, "HSE06": 3644}, "run_times": ["r²SCAN ground state, with core levels and field gradients, in VASP, 2 runs (167 to 168 atoms): 583 to 619 s each on 16 vCPUs (AMD EPYC).", "single points with a core hole in r²SCAN, then LAK, then HSE06, in VASP, 2 runs (167 atoms): 4,911 to 5,225 s each on 16 vCPUs (AMD EPYC).", "LAK ground state, with core levels and field gradients, in VASP (167 atoms): 1,056 s on 16 vCPUs (AMD EPYC).", "HSE06 ground state, with core levels and field gradients, in VASP (167 atoms): 3,677 s on 16 vCPUs (AMD EPYC)."]}